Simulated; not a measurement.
{"material": "amorphous Ba₀.₅Zr₀.₅O₁.₂₉N₀.₁₄ on 4H-SiC", "family": "amorphous insulators on GaN and silicon carbide", "design": {"channel": "4H-SiC", "host": "Zr", "guest": "Ba", "share": 0.5, "nitrogen": 0.1}, "what": "one cell of amorphous Ba₀.₅Zr₀.₅O₁.₂₉N₀.₁₄", "formula": "Ba20Zr20N6O51", "method": "Quenched from the melt with the learned potential PET-MAD, which also gave the vibrations, and relaxed with its cell in r²SCAN (our DFT code). The gap with vibrations is from one snapshot, so its difference from the gap at rest is noisy. A gap is at Γ. It passes over one filled level for every 20 anions, and up to as many empty ones that are spread over fewer than ten atoms. The optical permittivity is from r²SCAN in VASP.", "check_against_measurements": {"summary": "Barriers for holes were compared with 18 photoemission values from three groups, mostly of simple oxides on GaN. A change of insulator within one group's values was 0.63 eV off, against 1.03 eV for predicting no change, but among the metal oxides alone it was hardly better than predicting no change. Barriers for electrons failed the same check (1.6 eV off, no better than no change), and oxynitrides, the interface's own dipole and the other properties are unchecked.", "properties": {"barrier for holes": {"bar": "missed, with an error in a change of 0.63 eV, where 0.5 was allowed and predicting no change gives 1.03", "least_change_taken_as_resolved": "0.65 eV"}}, "failed": {"barrier for electrons": "an error in a change of 1.63 eV, against a bar of 0.50 and 1.60 for predicting no change"}}, "known_limit": "Against 12 measured cases on GaN and SiC, ten of this method's conduction edges were within about 0.8 eV, as often high as low. MgO's was about 3 eV too low, and that of an oxide of Al and Ti 1.5 eV too high. So a change in the barrier for electrons between insulators was no better than predicting none.", "caveats": ["By our own rule, a cell is partly crystallised if its cations' strongest Bragg peak is over half a perfect crystal's. Glassy ones have 0.15 to 0.4 of it, and some lie between.", "The hybrid's gaps of these glasses can miss those of real films by about 2 eV either way. Silica's is 9.9 eV against a measured 8.9 (Afanas'ev and Stesmans, 2000), and MgO's barriers on GaN are 2.3 eV for holes and 0.1 for electrons, against a measured 1.2 and 2.8 (Supardan and colleagues, 2019)."], "quench_ps": 13.8, "partly_crystallised": false, "density_g_cm3": 5.094, "optical_permittivity_zz": 3.829, "gap_ev": {"r2scan": 3.029, "hse06": 3.817, "dielectric_dependent_pbe0": 4.632, "dielectric_dependent_pbe0_with_vibrations": 4.433}, "cations": {"Ba": {"anions_around": 5.6, "median_bond_angstrom": 2.744}, "Zr": {"anions_around": 5.4, "median_bond_angstrom": 2.1}}, "largest_force_left_ev_angstrom": 0.056, "structure_from_learned_potential": {"lattice_angstrom": [[12.136, 0.0, 0.0], [0.0, 12.136, 0.0], [0.0, 0.0, 12.136]], "sites_fractional": [["Ba", 0.3471, 0.8318, 0.0261], ["O", 0.9347, 0.3768, 0.5774], ["Ba", 0.1853, 0.5902, 0.1325], ["O", 0.998, 0.0807, 0.5493], ["O", 0.5697, 0.7621, 0.3379], ["O", 0.8998, 0.3586, 0.9827], ["Ba", 0.8859, 0.1234, 0.9701], ["Ba", 0.9402, 0.556, 0.6845], ["Ba", 0.4596, 0.4526, 0.0791], ["Ba", 0.7614, 0.2544, 0.6224], ["Ba", 0.6047, 0.6645, 0.8226], ["Zr", 0.4936, 0.3539, 0.7561], ["Zr", 0.2282, 0.8667, 0.332], ["O", 0.2712, 0.4927, 0.9568], ["O", 0.8931, 0.8235, 0.9901], ["O", 0.5727, 0.0418, 0.6355], ["Zr", 0.9549, 0.7101, 0.356], ["O", 0.3248, 0.0601, 0.5645], ["Ba", 0.7557, 0.9087, 0.6608], ["O", 0.9965, 0.3074, 0.3187], ["O", 0.6679, 0.8742, 0.856], ["N", 0.655, 0.2997, 0.8227], ["O", 0.0207, 0.1885, 0.1163], ["O", 0.3889, 0.9763, 0.8608], ["Zr", 0.9443, 0.3372, 0.1544], ["N", 0.1012, 0.7776, 0.4252], ["Ba", 0.5244, 0.9445, 0.4289], ["Zr", 0.6322, 0.6948, 0.1872], ["O", 0.5463, 0.3041, 0.6005], ["Zr", 0.4594, 0.1531, 0.5997], ["O", 0.0093, 0.7119, 0.1945], ["N", 0.9085, 0.5963, 0.4653], ["O", 0.9044, 0.9448, 0.194], ["O", 0.6621, 0.8725, 0.1661], ["O", 0.8907, 0.8634, 0.4247], ["Ba", 0.9516, 0.1147, 0.3317], ["O", 0.1993, 0.1774, 0.2601], ["O", 0.3612, 0.4463, 0.6853], ["N", 0.4012, 0.2081, 0.7583], ["Zr", 0.4204, 0.6897, 0.3259], ["Zr", 0.7444, 0.4021, 0.9195], ["O", 0.0993, 0.4016, 0.1459], ["Zr", 0.7087, 0.4036, 0.2407], ["O", 0.122, 0.1952, 0.7669], ["Ba", 0.1337, 0.3385, 0.9377], ["O", 0.4223, 0.5773, 0.4361], ["O", 0.261, 0.2798, 0.4393], ["Ba", 0.6737, 0.6195, 0.4724], ["O", 0.6889, 0.7063, 0.0295], ["O", 0.1717, 0.9818, 0.7608], ["Zr", 0.03, 0.0661, 0.7091], ["O", 0.878, 0.087, 0.7618], ["O", 0.1615, 0.9332, 0.183], ["O", 0.4725, 0.673, 0.1502], ["O", 0.7959, 0.2564, 0.191], ["O", 0.6875, 0.4537, 0.0647], ["O", 0.7857, 0.536, 0.8366], ["Ba", 0.1742, 0.3405, 0.6197], ["O", 0.6162, 0.7607, 0.6262], ["O", 0.8745, 0.4742, 0.2256], ["O", 0.3043, 0.4387, 0.2514], ["N", 0.1543, 0.5644, 0.7306], ["Ba", 0.8756, 0.6082, 0.0529], ["O", 0.1098, 0.4609, 0.4133], ["Zr", 0.3064, 0.5523, 0.8069], ["Zr", 0.7828, 0.8929, 0.2833], ["Zr", 0.2777, 0.0983, 0.8311], ["O", 0.3502, 0.9883, 0.3081], ["Ba", 0.6219, 0.1262, 0.2004], ["Zr", 0.735, 0.8726, 0.003], ["O", 0.6244, 0.5492, 0.2702], ["Ba", 0.2211, 0.6093, 0.514], ["O", 0.79, 0.7218, 0.2793], ["Ba", 0.1177, 0.7846, 0.8065], ["O", 0.4915, 0.4861, 0.8618], ["Ba", 0.4606, 0.375, 0.4025], ["Zr", 0.0325, 0.8585, 0.0905], ["O", 0.7067, 0.0364, 0.0206], ["Ba", 0.5764, 0.082, 0.8605], ["N", 0.2507, 0.1506, 0.9878], ["O", 0.7211, 0.0221, 0.3597], ["O", 0.3533, 0.7139, 0.8194], ["O", 0.1434, 0.7668, 0.0084], ["O", 0.2837, 0.7389, 0.2387], ["O", 0.7573, 0.3919, 0.4059], ["Zr", 0.9268, 0.434, 0.4216], ["O", 0.5676, 0.3206, 0.2259], ["O", 0.3513, 0.7998, 0.4367], ["O", 0.4564, 0.1566, 0.4246], ["Zr", 0.2885, 0.1141, 0.4016], ["Zr", 0.1766, 0.3511, 0.3015], ["Ba", 0.41, 0.8608, 0.6795], ["O", 0.9934, 0.885, 0.6599], ["Zr", 0.1573, 0.0943, 0.1093], ["O", 0.1511, 0.9999, 0.4162], ["O", 0.056, 0.9982, 0.0043], ["Zr", 0.0313, 0.9101, 0.5033]]}, "structure_after_r2scan": {"lattice_angstrom": [[11.878, -0.024, -0.268], [-0.024, 12.577, 0.241], [-0.268, 0.241, 11.949]], "sites_fractional": [["Ba", 0.3444, 0.8637, 0.0587], ["O", 0.9491, 0.3748, 0.5764], ["Ba", 0.1912, 0.5928, 0.1316], ["O", 0.9929, 0.0793, 0.5456], ["O", 0.5735, 0.7642, 0.3435], ["O", 0.8915, 0.3742, 0.9789], ["Ba", 0.8705, 0.1465, 0.9537], ["Ba", 0.9345, 0.5439, 0.6846], ["Ba", 0.4652, 0.4649, 0.0868], ["Ba", 0.7703, 0.2522, 0.6155], ["Ba", 0.5967, 0.6714, 0.8158], ["Zr", 0.5014, 0.3419, 0.756], ["Zr", 0.2253, 0.869, 0.3411], ["O", 0.2804, 0.491, 0.9571], ["O", 0.8915, 0.8145, 0.9843], ["O", 0.576, 0.0453, 0.6348], ["Zr", 0.9537, 0.716, 0.3546], ["O", 0.3276, 0.0559, 0.563], ["Ba", 0.7601, 0.9093, 0.6645], ["O", 0.0017, 0.3043, 0.3188], ["O", 0.6601, 0.875, 0.8547], ["N", 0.6679, 0.2863, 0.819], ["O", 0.0182, 0.1993, 0.1031], ["O", 0.3915, 0.9762, 0.8712], ["Zr", 0.9398, 0.341, 0.1452], ["N", 0.0995, 0.7865, 0.4364], ["Ba", 0.5316, 0.9439, 0.4352], ["Zr", 0.6259, 0.6965, 0.1895], ["O", 0.5444, 0.3025, 0.5996], ["Zr", 0.4603, 0.153, 0.5941], ["O", 0.012, 0.7118, 0.1957], ["N", 0.9268, 0.5918, 0.4585], ["O", 0.9046, 0.9293, 0.1984], ["O", 0.6495, 0.8672, 0.159], ["O", 0.879, 0.8595, 0.431], ["Ba", 0.9396, 0.1198, 0.3241], ["O", 0.199, 0.1776, 0.254], ["O", 0.3648, 0.4423, 0.6987], ["N", 0.4044, 0.2019, 0.7579], ["Zr", 0.4182, 0.6979, 0.3385], ["Zr", 0.7164, 0.4158, 0.9099], ["O", 0.0976, 0.4063, 0.1403], ["Zr", 0.7111, 0.4047, 0.2447], ["O", 0.1226, 0.187, 0.7662], ["Ba", 0.1413, 0.3349, 0.943], ["O", 0.4245, 0.578, 0.4409], ["O", 0.266, 0.269, 0.4404], ["Ba", 0.6812, 0.6234, 0.4764], ["O", 0.681, 0.7057, 0.0311], ["O", 0.1756, 0.9798, 0.7647], ["Zr", 0.0287, 0.0612, 0.7093], ["O", 0.873, 0.0837, 0.7548], ["O", 0.1645, 0.9333, 0.1804], ["O", 0.4581, 0.6788, 0.1614], ["O", 0.794, 0.2597, 0.1947], ["O", 0.6908, 0.4523, 0.0708], ["O", 0.7745, 0.5444, 0.8283], ["Ba", 0.1761, 0.332, 0.616], ["O", 0.6235, 0.7647, 0.6188], ["O", 0.8791, 0.4696, 0.229], ["O", 0.3071, 0.4318, 0.2477], ["N", 0.1455, 0.5615, 0.7316], ["Ba", 0.8698, 0.6047, 0.0508], ["O", 0.1229, 0.4518, 0.4127], ["Zr", 0.3002, 0.5495, 0.8015], ["Zr", 0.7736, 0.8923, 0.2811], ["Zr", 0.2794, 0.0963, 0.8344], ["O", 0.3522, 0.9861, 0.3099], ["Ba", 0.6107, 0.1388, 0.1942], ["Zr", 0.7344, 0.8701, 0.0035], ["O", 0.6287, 0.5491, 0.269], ["Ba", 0.2121, 0.6098, 0.514], ["O", 0.786, 0.7246, 0.2814], ["Ba", 0.1259, 0.7821, 0.8032], ["O", 0.5426, 0.4635, 0.8705], ["Ba", 0.4622, 0.3804, 0.4031], ["Zr", 0.0288, 0.8578, 0.0877], ["O", 0.7166, 0.0282, 0.0238], ["Ba", 0.5833, 0.0759, 0.8573], ["N", 0.2534, 0.1394, 0.9937], ["O", 0.718, 0.0237, 0.3457], ["O", 0.3546, 0.7023, 0.7942], ["O", 0.1483, 0.7779, 0.0094], ["O", 0.2697, 0.7397, 0.2553], ["O", 0.7645, 0.3896, 0.4129], ["Zr", 0.9392, 0.4337, 0.4155], ["O", 0.5655, 0.325, 0.2305], ["O", 0.3548, 0.8039, 0.4492], ["O", 0.4608, 0.1547, 0.4198], ["Zr", 0.2888, 0.1104, 0.3944], ["Zr", 0.1788, 0.3452, 0.2989], ["Ba", 0.4043, 0.8718, 0.6828], ["O", 0.9912, 0.8908, 0.6633], ["Zr", 0.1471, 0.0915, 0.1077], ["O", 0.1448, 0.0013, 0.4097], ["O", 0.037, 0.0031, 0.0069], ["Zr", 0.0244, 0.9148, 0.5025]]}, "run_times": ["r²SCAN and HSE06 on the channel's crystal in our DFT code (8 atoms): 8 s on 16 vCPUs (Intel Xeon).", "melt, quench and vibrations of the glass with PET-MAD, 6 runs (97 atoms): 1,529 to 1,583 s each on 4 vCPUs (AMD EPYC).", "r²SCAN relaxation of the glass in our DFT code, 6 runs (97 atoms): 245 to 844 s each on 16 vCPUs (AMD EPYC, Intel Xeon).", "levels of the glass in our DFT code, once with HSE06 and twice with dielectric-dependent PBE0, 6 runs (97 atoms): 289 to 445 s each on 16 vCPUs (AMD EPYC).", "melt and quench of the insulator on the channel with PET-MAD, 10 runs (267 atoms): 1,017 to 1,585 s each on 16 vCPUs (AMD EPYC).", "r²SCAN relaxation of the stack in our DFT code, 10 runs (363 atoms): 269 to 613 s each on 16 vCPUs (AMD EPYC, Intel Xeon)."]}